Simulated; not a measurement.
{"title": "Oxidant's insertion, on α-cristobalite SiO₂(101) with 4.9 single silanols per nm²: first AlMe₂Cl monomer binds at O–H and loses Me as CH₄; and in this step H₂O₂ puts one oxygen into the grafted atom's bond to Me", "sort": "oxidant's insertion", "process": "Steps of this sort occur in a co-reactant's half-cycle of atomic layer deposition. These molecules and this surface are one of many combinations that were calculated for comparison, and need not be a working process.", "equation": "O–AlMeCl* + H₂O₂ → O–AlCl(OMe)* + H₂O", "notation": "A star marks what is bound to the surface. The atoms before a grafted atom count the surface's hydrogens that its ligands have taken, and it may be bonded to more. Me is methyl.", "surface": "α-cristobalite SiO₂(101) with 4.9 single silanols per nm², carrying the product of O–H* + AlMe₂Cl → O–AlMeCl* + CH₄. Its Al atom is bonded to one O and one OH of the face's own", "molecules": ["AlMe₂Cl, chlorodimethylaluminium (DMAC)", "H₂O₂, hydrogen peroxide"], "series": [{"series": "on several surfaces: first AlMe₂Cl monomer binds at X–H and loses Me as CH₄; and in this step H₂O₂ puts one oxygen into the grafted atom's bond to Me", "what_changes": "the surface", "here": "α-cristobalite SiO₂(101) with 4.9 single silanols per nm²"}, {"series": "on α-cristobalite SiO₂(101) with 4.9 single silanols per nm²: first a precursor of Al binds at O–H and loses Me as CH₄; and in this step H₂O₂ puts one oxygen into the grafted atom's bond to Me", "what_changes": "the rest of the precursor", "here": "AlMe₂Cl monomer"}, {"series": "on α-cristobalite SiO₂(101) with 4.9 single silanols per nm²: first AlMe₂Cl monomer binds at O–H and loses Me as CH₄; and in this step a molecule puts one oxygen into the grafted atom's bond to Me", "what_changes": "the molecule", "here": "H₂O₂"}], "method": {"slab": "The slab was cut from the bulk crystal, with two sheets of tetrahedra. Its lowest layers are held at the bulk's places, and their cut bonds are capped with H. Its top was annealed with the learned potential PET-MAD-S 1.6, and r²SCAN+rVV10 then chose among several forms. The cell has r²SCAN+rVV10's own lattice constants. For this record DFT relaxed all but the 40 held atoms of the slab's 117 (AlSi₃₂CH₁₈O₆₄Cl), in a periodic cell of 12.86 by 12.86 Å at 99° (1.63 nm²) that is 25 Å high. Any DFT that went into making the slab beforehand, as for its lattice constants, was done in our DFT code, another plane-wave PAW code.", "dft": "Plane-wave PAW DFT in VASP 6.6.1, with a cutoff of 500 eV, the Γ point alone, Gaussian smearing of 0.01 eV and a dipole correction. Each gas is one molecule in a box, at the same cutoff. The PAW datasets are VASP's Al, C_GW_new, Cl_h, H_GW, O_GW_new and Si, whose projectors are applied in real space on slabs. Structures were converged on r²SCAN+rVV10's own forces, to 0.03 eV/Å unless a doubt says otherwise, by our optimiser, in which a learned potential only chooses the next point. Each energy is then a single point from a fresh start, with its total moment held at a whole number. Where a closed shell on a slab had orbitals that polarise easily, or a narrow gap, a start with opposed moments was tried too, and a triplet if that won, if the gap was narrow or, in r²SCAN+rVV10, if one atom had filled and empty levels close together. A molecule with a small gap was tried at other total moments. Other methods began from r²SCAN+rVV10's moments, and on a slab kept an open shell's total. The lowest state is given, and that search can miss a lower one. The values in HSE06-D3(BJ), rev-vdW-DF2 and RPBE are such single points on r²SCAN+rVV10's structures, and not those methods' own minima or saddles. RPBE has no dispersion term, so can put a state that dispersion binds, as it does a large adsorbed molecule, far too high. Short launches in RPBE start each run, seed its spins, and print the charges of r²SCAN+rVV10's orbitals, which they then hold still. Their energies and forces, of which VASP can warn, aren't used.", "search": "Paths were searched with the potential PET-MAD (PET-MAD-S 1.6, learned from r²SCAN without spin), with D3(BJ) added. From 1 choice of reacting atoms it relaxed 224 poses with the bonds half made, tried to climb from 35 of them to saddles, and drove the bonds from 20 other starts, and found 10 paths, repeats included. A second learned potential made 184 further searches for saddles and relaxed 200 poses of the adsorbed gas. 7 of the lowest paths were then tried in DFT. The record gives one that runs downhill from the gas if there is one, and otherwise the lowest, preferring those without side reactions. Each saddle has a negative curvature in DFT, and was followed down on both sides. A lower path, or another reaction altogether, may exist. Any barrier between the gas and the path's start wasn't searched for in DFT.", "zero_point_terms": "They are harmonic, from the vibrations of 13 atoms at and around the reacting bonds, with all the others held. Each is for r²SCAN+rVV10's own states, and needn't suit a method whose value is between others. DFT's are from central differences of 0.03 Å, which soften the turning of an X–H, so that a free H₂'s or HF's reads up to about 200i cm⁻¹. "}, "known_errors": ["This sort of step hasn't been checked against measurements. Where 17 of our saddles' energies from the gas were set against experiments, mostly for small molecules on silicon and metals, r²SCAN+rVV10 was off by 0.38 eV on average (70% of their mean size), and too low in 16. On the same structures the error was 0.30 eV (55%) in rev-vdW-DF2, 0.28 eV (51%) in RPBE. These checks, and any counts of repeated searches, are from calculations in our DFT code, another code. On our DFT code's structures for 81 cases, VASP's barriers and energies differed from that code's by a mean 0.016 eV in r²SCAN+rVV10 (1.4% of their mean size), by 0.009 eV or less in HSE06-D3(BJ) and RPBE (under 1%), and by 0.031 eV in rev-vdW-DF2 (3%). In the 38 quickest of 64 cases that were repeated whole, r²SCAN+rVV10's values differed by a median 0.013 eV (1%). But three of those searches ended with another path or site, and had values up to fourfold, or 1.5 eV, apart.", "In 97 random steps of this kind, searched with one potential, a second search with twice the tries found a path more than 0.1 eV lower, or one with no barrier, in 16, where barriers averaged 0.9 eV. Three slower ones hadn't ended, and neither search can find a mechanism that wasn't among its routes.", "In our DFT code, a finer k-mesh moved barriers and reaction energies by under 0.01 eV on average (under 1%), and by 0.17 eV at most.", "Energies are electronic ones, extrapolated to no smearing, with no zero-point, thermal or entropy terms and no spin–orbit coupling. They hold for this slab and coverage, and the slab's size wasn't varied for this case."], "doubts": ["Some of these results are doubtful; see the notes after them."], "reacting_bonds": {"site_and_mechanism": "with the oxygen entering the bond", "bonds_to_form": ["Al112–O118", "C113–O118", "H120–O119"], "bonds_to_break": ["Al112–C113", "O118–O119", "O118–H120"]}, "outcome": "Two saddles were found on the path.", "values": [{"quantity": "barrier", "definition": "The energy of saddle 1 less that of the adsorbed complex. The path itself starts 0.48 eV above the latter, and no barrier between those two was calculated. The barrier leaves out saddle 2, since the gas's O–O bond has already parted in intermediate 1, which lies 4.0 eV below the reactants in r²SCAN+rVV10.", "eV": {"r²SCAN+rVV10": 1.15, "HSE06-D3(BJ)": 1.66, "rev-vdW-DF2": 1.07, "RPBE": 1.2}, "agreement": "The slab's 3 methods with dispersion span 0.59 eV, or 51% of r²SCAN+rVV10's value.", "zero_point_term_to_add_eV": {"r²SCAN+rVV10": -0.09}}, {"quantity": "saddle's energy from the gas", "definition": "The energy of saddle 1 less that of the reactants apart. It's negative where the saddle lies below the gas's level.", "eV": {"r²SCAN+rVV10": 0.23, "HSE06-D3(BJ)": 0.81, "rev-vdW-DF2": 0.21, "RPBE": 0.79}, "agreement": "The slab's 3 methods with dispersion agree on the sign, and span 0.60 eV, or 261% of r²SCAN+rVV10's value. RPBE, without dispersion, has the same sign as r²SCAN+rVV10.", "zero_point_term_to_add_eV": {"r²SCAN+rVV10": -0.01}}, {"quantity": "reverse barrier", "definition": "The energy of saddle 1 less that of the path's end. It's the largest such rise on the way back from the path's end.", "eV": {"r²SCAN+rVV10": 4.65, "HSE06-D3(BJ)": 5.1, "rev-vdW-DF2": 4.36, "RPBE": 4.45}, "agreement": "The slab's 3 methods with dispersion span 0.74 eV, or 16% of r²SCAN+rVV10's value.", "zero_point_term_to_add_eV": {"r²SCAN+rVV10": -0.14}}, {"quantity": "adsorption energy", "definition": "The energy of the adsorbed complex less that of the reactants apart. It's negative where the gas binds, before it reacts. Only places near the reacting sites were searched.", "eV": {"r²SCAN+rVV10": -0.93, "HSE06-D3(BJ)": -0.86, "rev-vdW-DF2": -0.86, "RPBE": -0.41}, "agreement": "The slab's 3 methods with dispersion agree on the sign, and span 0.07 eV, or 8% of r²SCAN+rVV10's value. RPBE, without dispersion, has the same sign as r²SCAN+rVV10.", "zero_point_term_to_add_eV": {"r²SCAN+rVV10": 0.08}}, {"quantity": "reaction energy", "definition": "The energy of the products apart less that of the reactants apart. It's negative where the step releases energy. The surface after was relaxed from this path's end, and may not be in its lowest form.", "eV": {"r²SCAN+rVV10": -3.82, "HSE06-D3(BJ)": -3.78, "rev-vdW-DF2": -3.64, "RPBE": -3.43}, "agreement": "The slab's 3 methods with dispersion agree on the sign, and span 0.18 eV, or 5% of r²SCAN+rVV10's value. RPBE, without dispersion, has the same sign as r²SCAN+rVV10.", "zero_point_term_to_add_eV": {"r²SCAN+rVV10": 0.03}}, {"quantity": "reaction energy to the lowest product found", "definition": "The same equation's energy, to the lowest product of a separate search over sites and conformers, which a learned potential proposed and DFT relaxed. No path to that product was calculated. This case's series take this value. Its route or site, before it relaxed: with the oxygen entering the bond. In it Al112 is bonded to O98, O118, O105 and Cl117; C113 is bonded to H114, H116, H115 and O118; O118 is bonded to C113 and Al112.", "eV": {"r²SCAN+rVV10": -4.0, "HSE06-D3(BJ)": -3.95, "rev-vdW-DF2": -3.8, "RPBE": -3.64}, "agreement": "The slab's 3 methods with dispersion agree on the sign, and span 0.20 eV, or 5% of r²SCAN+rVV10's value. RPBE, without dispersion, has the same sign as r²SCAN+rVV10."}, {"quantity": "reaction energy before anything leaves", "definition": "The energy of the path's end less that of the reactants apart.", "eV": {"r²SCAN+rVV10": -4.42, "HSE06-D3(BJ)": -4.29, "rev-vdW-DF2": -4.15, "RPBE": -3.66}, "agreement": "The slab's 3 methods with dispersion agree on the sign, and span 0.27 eV, or 6% of r²SCAN+rVV10's value. RPBE, without dispersion, has the same sign as r²SCAN+rVV10.", "zero_point_term_to_add_eV": {"r²SCAN+rVV10": 0.13}}, {"quantity": "desorption energy of what leaves", "definition": "The energy of the products apart less that of the path's end. It includes the surface's relaxation afterwards, and no barrier to it was searched for.", "eV": {"r²SCAN+rVV10": 0.6, "HSE06-D3(BJ)": 0.51, "rev-vdW-DF2": 0.51, "RPBE": 0.23}, "agreement": "The slab's 3 methods with dispersion agree on the sign, and span 0.09 eV, or 15% of r²SCAN+rVV10's value. RPBE, without dispersion, has the same sign as r²SCAN+rVV10.", "zero_point_term_to_add_eV": {"r²SCAN+rVV10": -0.1}}], "rate_constants": {"about": "log₁₀ of rates in s⁻¹ over one saddle at one site, by harmonic transition-state theory. Each takes its method's energies, and r²SCAN+rVV10's quantum vibrations of the atoms that the zero-point terms cover, with those under 50 cm⁻¹ raised to that. The spread is that of the methods with dispersion. It isn't the whole error, since tunnelling, other paths, anharmonic motion and the other atoms' entropy are left out. None is given where a barrier is too low for the theory, or from a molecule that the method binds by under 3kT. They haven't been checked against measurements, and aren't rates of growth or etching.", "tables": [{"of": "From the gas over saddle 1. It's for a free site and an ideal gas at 1 Torr, and holds while adsorbed molecules mostly desorb again. None is given where they would mostly fill the site.", "rates": [{"celsius": 100, "log10_per_second": {"r²SCAN+rVV10": -2.0, "HSE06-D3(BJ)": -9.8, "rev-vdW-DF2": -1.8, "RPBE": -9.6}, "spread_in_decades": 8.0}, {"celsius": 200, "log10_per_second": {"r²SCAN+rVV10": -1.4, "HSE06-D3(BJ)": -7.5, "rev-vdW-DF2": -1.2, "RPBE": -7.3}, "spread_in_decades": 6.3}, {"celsius": 300, "log10_per_second": {"r²SCAN+rVV10": -0.9, "HSE06-D3(BJ)": -5.9, "rev-vdW-DF2": -0.7, "RPBE": -5.8}, "spread_in_decades": 5.2}, {"celsius": 400, "log10_per_second": {"r²SCAN+rVV10": -0.5, "HSE06-D3(BJ)": -4.8, "rev-vdW-DF2": -0.4, "RPBE": -4.7}, "spread_in_decades": 4.4}]}, {"of": "From the adsorbed complex over saddle 1. The molecule can desorb instead, so this doesn't rank gases by how readily they react.", "rates": [{"celsius": 100, "log10_per_second": {"r²SCAN+rVV10": -2.0, "HSE06-D3(BJ)": -8.8, "rev-vdW-DF2": -0.8, "RPBE": -2.6}, "spread_in_decades": 8.0}, {"celsius": 200, "log10_per_second": {"r²SCAN+rVV10": 1.2, "HSE06-D3(BJ)": -4.2, "rev-vdW-DF2": 2.1, "RPBE": 0.7}, "spread_in_decades": 6.3}, {"celsius": 300, "log10_per_second": {"r²SCAN+rVV10": 3.3, "HSE06-D3(BJ)": -1.2, "rev-vdW-DF2": 4.0, "RPBE": 2.8}, "spread_in_decades": 5.2}, {"celsius": 400, "log10_per_second": {"r²SCAN+rVV10": 4.7, "HSE06-D3(BJ)": 0.9, "rev-vdW-DF2": 5.4, "RPBE": 4.4}, "spread_in_decades": 4.5}]}, {"of": "Backwards from the path's end over saddle 1. The molecule can desorb instead, so this doesn't rank gases by how readily they react.", "rates": [{"celsius": 100, "log10_per_second": {"r²SCAN+rVV10": -49.0, "HSE06-D3(BJ)": -55.1, "rev-vdW-DF2": -45.1, "RPBE": -46.4}, "spread_in_decades": 10.0}, {"celsius": 200, "log10_per_second": {"r²SCAN+rVV10": -36.1, "HSE06-D3(BJ)": -40.9, "rev-vdW-DF2": -33.0, "RPBE": -34.0}, "spread_in_decades": 7.9}, {"celsius": 300, "log10_per_second": {"r²SCAN+rVV10": -27.7, "HSE06-D3(BJ)": -31.7, "rev-vdW-DF2": -25.1, "RPBE": null}, "spread_in_decades": 6.6}, {"celsius": 400, "log10_per_second": {"r²SCAN+rVV10": -21.7, "HSE06-D3(BJ)": -25.1, "rev-vdW-DF2": -19.6, "RPBE": null}, "spread_in_decades": 5.5}]}]}, "notes": ["Where two minima follow each other on the path, the saddle between them wasn't located. They can differ in conformation or in bonding.", "HSE06-D3(BJ)'s exact exchange is on VASP's coarser grid (PRECFOCK = Fast). "], "states": {"about": "All of these are r²SCAN+rVV10's, unless a key names another method. An atom's number is its place in the cell, and a bonded neighbour is any atom within about 1.3 times the sum of the covalent radii, which at a saddle can be a mere contact. Energies count from the surface before the step, with any arriving gas far away. An imaginary wavenumber is from DFT's curvature along a direction that the optimiser's model gave, so its size is roughly a lower limit. Stiff vibrations are the harmonic ones above 1300 cm⁻¹, of the atoms around the reacting bonds alone. An atom's moment is that within its Voronoi cell. A slab's gap and edges are those of the whole thin slab at its k-points, surface states and underside included, so they aren't the material's own. Where a molecule has no bound empty level, its LUMO is a state of its box. The dipole is the whole cell's, and is positive where its positive end is on top. Bader's charges are from VASP's smooth valence density, in basins that critic2 found, and in tests lay up to 0.23 e from those of our DFT code (about 6% of Si's, and 10% of H's). ", "in_order": [{"state": "the surface before the step", "is": "a minimum", "lengths_Å": {"Al112–C113": 1.93}, "stiff_vibrations_per_cm": [1439, 1440, 3009, 3088, 3090, 3502], "bonded_neighbours_Å": {"Al112": "O98 1.73, O105 1.95, C113 1.93, Cl117 2.15", "C113": "H114 1.09, H116 1.10, H115 1.10, Al112 1.93"}, "bader_charges_e": {"Al112": 2.4, "C113": -0.7}, "gap_eV": {"r²SCAN+rVV10": 5.51, "HSE06-D3(BJ)": 6.39}, "band_edges_from_the_vacuum_eV": {"r²SCAN+rVV10": {"highest_filled": -7.32, "lowest_empty": -1.82}, "HSE06-D3(BJ)": {"highest_filled": -7.99, "lowest_empty": -1.6}}, "dipole_e_Å": -0.3}, {"state": "the arriving gas", "is": "a molecule of H₂O₂", "lengths_Å": {"H120–O119": 1.88, "O118–O119": 1.45, "O118–H120": 0.97}, "stiff_vibrations_per_cm": [1327, 1430, 3727, 3729], "bonded_neighbours_Å": {"O118": "H120 0.97, O119 1.45", "O119": "H121 0.97, O118 1.45", "H120": "O118 0.97"}, "bader_charges_e": {"O118": -0.61, "O119": -0.62, "H120": 0.61}, "homo_lumo_gap_eV": {"r²SCAN+rVV10": 5.93, "HSE06-D3(BJ)": 7.35}}, {"state": "the adsorbed complex", "is": "a minimum off the path, the lowest that was found with the gas whole, which may lie at another site", "energy_eV": -0.93, "lengths_Å": {"H120–O119": 1.89, "O118–O119": 1.45, "O118–H120": 0.97, "O118–H102": 1.63, "H121–O107": 1.65}, "bonded_neighbours_Å": {"H102": "O105 1.00", "O107": "H110 0.97, Si83 1.65", "O118": "H120 0.97, O119 1.45", "O119": "H121 1.00, O118 1.45", "H120": "O118 0.97", "H121": "O119 1.00"}, "bader_charges_e": {"H102": 0.69, "O107": -1.48, "O118": -0.68, "O119": -0.67, "H120": 0.67, "H121": 0.7, "sum over the atoms from the gas": 0.03}, "gap_eV": {"r²SCAN+rVV10": 4.71, "HSE06-D3(BJ)": 6.05}, "dipole_e_Å": -0.01}, {"state": "the path's start", "is": "a minimum", "energy_eV": -0.45, "lengths_Å": {"Al112–O118": 2.17, "C113–O118": 2.87, "H120–O119": 1.88, "Al112–C113": 1.95, "O118–O119": 1.46, "O118–H120": 0.97}}, {"state": "saddle 1", "is": "a saddle", "energy_eV": 0.23, "lengths_Å": {"Al112–O118": 1.82, "C113–O118": 2.33, "H120–O119": 2.1, "Al112–C113": 2.17, "O118–O119": 1.89, "O118–H120": 0.97}, "angles_deg": {"C113–Al112–O118": 71, "O119–O118–Al112": 109, "H120–O118–Al112": 112, "Al112–C113–O118": 48, "O119–O118–C113": 171, "H120–O118–C113": 93, "O118–O119–H120": 27, "O118–H120–O119": 64}, "imaginary_wavenumber_per_cm": 327, "stiff_vibrations_per_cm": [1378, 1447, 3013, 3149, 3210, 3485, 3742, 3744], "bonded_neighbours_Å": {"Al112": "O98 1.74, O118 1.82, O105 2.00, Cl117 2.15, C113 2.17", "C113": "H116 1.08, H114 1.09, H115 1.09, Al112 2.17", "O118": "H120 0.97, Al112 1.82", "O119": "H121 0.97", "H120": "O118 0.97"}, "bader_charges_e": {"Al112": 2.46, "C113": -0.42, "O118": -1.01, "O119": -0.81, "H120": 0.68}, "moments_muB": {"cell": 0.0, "O119": 0.44, "C113": -0.3}, "gap_eV": {"r²SCAN+rVV10": 2.4, "HSE06-D3(BJ)": 3.43}, "dipole_e_Å": 0.12}, {"state": "intermediate 1", "is": "a minimum", "energy_eV": -3.97, "lengths_Å": {"Al112–O118": 1.91, "C113–O118": 1.45, "H120–O119": 2.2, "Al112–C113": 3.0, "O118–O119": 2.59, "O118–H120": 0.97}, "other_bonds_since_the_reactants": "Al112–O119 formed"}, {"state": "intermediate 2", "is": "a minimum", "energy_eV": -4.18, "lengths_Å": {"Al112–O118": 2.06, "C113–O118": 1.45, "H120–O119": 1.72, "Al112–C113": 3.12, "O118–O119": 2.36, "O118–H120": 0.99}, "bonded_neighbours_Å": {"Al112": "O98 1.74, O119 1.76, O105 2.00, O118 2.06, Cl117 2.24", "C113": "H114 1.08, H116 1.09, H115 1.09, O118 1.45", "O118": "H120 0.99, C113 1.45, Al112 2.06", "O119": "H121 0.96, Al112 1.76", "H120": "O118 0.99"}, "bader_charges_e": {"Al112": 2.49, "C113": 0.43, "O118": -1.3, "O119": -1.44, "H120": 0.7}, "gap_eV": {"r²SCAN+rVV10": 5.64, "HSE06-D3(BJ)": 6.55}, "dipole_e_Å": -0.03, "other_bonds_since_the_reactants": "Al112–O119 formed"}, {"state": "saddle 2", "is": "a saddle", "energy_eV": -3.98, "lengths_Å": {"Al112–O118": 1.87, "C113–O118": 1.44, "H120–O119": 1.22, "Al112–C113": 2.92, "O118–O119": 2.27, "O118–H120": 1.21}, "angles_deg": {"C113–Al112–O118": 24, "O119–O118–Al112": 53, "H120–O118–Al112": 74, "Al112–C113–O118": 32, "O119–O118–C113": 114, "H120–O118–C113": 108, "O118–O119–H120": 21, "O118–H120–O119": 137}, "imaginary_wavenumber_per_cm": 777, "bonded_neighbours_Å": {"Al112": "O98 1.73, O118 1.87, O119 1.88, O105 2.05, H120 1.93, Cl117 2.20", "C113": "H114 1.09, H116 1.09, H115 1.10, O118 1.44", "O118": "H120 1.21, C113 1.44, Al112 1.87", "O119": "H121 0.96, H120 1.22, Al112 1.88", "H120": "O118 1.21, O119 1.22, Al112 1.93"}, "bader_charges_e": {"Al112": 2.49, "C113": 0.51, "O118": -1.3, "O119": -1.4, "H120": 0.63}, "gap_eV": {"r²SCAN+rVV10": 5.89, "HSE06-D3(BJ)": 6.95}, "dipole_e_Å": 0.04, "other_bonds_since_the_reactants": "Al112–O119 formed"}, {"state": "the path's end", "is": "a minimum", "energy_eV": -4.42, "lengths_Å": {"Al112–O118": 1.71, "C113–O118": 1.4, "H120–O119": 0.97, "Al112–C113": 2.88, "O118–O119": 2.78, "O118–H120": 3.37}, "bonded_neighbours_Å": {"Al112": "O118 1.71, O98 1.75, O105 2.04, O119 2.05, Cl117 2.20", "C113": "H114 1.10, H116 1.10, H115 1.10, O118 1.40", "O118": "C113 1.40, Al112 1.71", "O119": "H120 0.97, H121 0.97, Al112 2.05", "H120": "O119 0.97"}, "bader_charges_e": {"Al112": 2.48, "C113": 0.6, "O118": -1.38, "O119": -1.34, "H120": 0.69}, "gap_eV": {"r²SCAN+rVV10": 4.92, "HSE06-D3(BJ)": 5.86}, "dipole_e_Å": 0.11, "other_bonds_since_the_reactants": "Al112–O119 formed"}, {"state": "the surface after the step", "is": "a minimum", "lengths_Å": {"Al112–O118": 1.69, "C113–O118": 1.41, "Al112–C113": 2.84}, "stiff_vibrations_per_cm": [1476, 1485, 1496, 2965, 3032, 3055, 3560], "bonded_neighbours_Å": {"Al112": "O118 1.69, O98 1.72, O105 1.92, Cl117 2.13", "C113": "H114 1.10, H116 1.10, H115 1.10, O118 1.41", "O118": "C113 1.41, Al112 1.69"}, "bader_charges_e": {"Al112": 2.46, "C113": 0.57, "O118": -1.39}, "gap_eV": {"r²SCAN+rVV10": 4.93, "HSE06-D3(BJ)": 5.99}, "band_edges_from_the_vacuum_eV": {"r²SCAN+rVV10": {"highest_filled": -6.81, "lowest_empty": -1.88}, "HSE06-D3(BJ)": {"highest_filled": -7.66, "lowest_empty": -1.67}}, "dipole_e_Å": -0.37}, {"state": "the leaving gas", "is": "a molecule of H₂O", "lengths_Å": {"H120–O119": 0.96}, "stiff_vibrations_per_cm": [1636, 3784, 3887], "bonded_neighbours_Å": {"O119": "H121 0.96, H120 0.96", "H120": "O119 0.96"}, "bader_charges_e": {"O119": -1.23, "H120": 0.62}, "homo_lumo_gap_eV": {"r²SCAN+rVV10": 7.19, "HSE06-D3(BJ)": 7.96}}]}, "structures": {"about": "Positions in Å of the reacting groups and the atoms that hold them, with the vacuum along +z. The slab is periodic in its plane, so two bonded atoms may be printed a cell apart. The minima and saddles are r²SCAN+rVV10's.", "the path's start": "O98 1.61 11.26 13.86; O105 4.54 11.43 14.07; Al112 2.74 11.38 15.18; C113 3.33 9.81 16.17; H114 4.20 10.04 16.79; H115 3.62 8.99 15.51; H116 2.57 9.43 16.85; Cl117 3.14 13.44 15.83; O118 0.99 11.45 16.47; O119 0.23 12.69 16.53; H120 0.38 10.92 15.93; H121 0.98 13.32 16.52", "saddle 1": "O98 1.72 11.34 13.81; O105 4.56 11.33 14.02; Al112 2.89 11.77 15.02; C113 3.37 10.10 16.32; H114 4.36 10.47 16.60; H115 3.37 9.35 15.51; H116 2.82 9.76 17.18; Cl117 3.67 13.75 15.35; O118 1.79 11.81 16.47; O119 0.58 13.25 16.30; H120 1.04 11.20 16.37; H121 1.02 13.70 17.03", "saddle 2": "O98 1.62 11.32 13.84; O105 4.51 11.39 14.06; Al112 2.76 11.59 15.11; C113 2.62 8.71 15.58; H114 3.06 8.33 14.67; H115 1.53 8.81 15.45; H116 2.81 7.99 16.39; Cl117 3.41 13.65 15.51; O118 3.21 9.97 15.93; O119 1.73 11.51 16.68; H120 2.47 10.53 16.70; H121 1.86 12.18 17.35", "the path's end": "O98 1.63 11.27 13.85; O105 4.52 11.59 14.11; Al112 2.78 11.42 15.15; C113 3.27 8.97 16.57; H114 3.45 8.07 15.97; H115 2.21 8.98 16.86; H116 3.87 8.89 17.49; Cl117 3.02 13.46 15.93; O118 3.63 10.11 15.85; O119 1.14 11.25 16.38; H120 1.08 12.02 16.95; H121 0.39 11.28 15.77"}, "notes_on_the_results": {"doubts": ["The path's start lies 0.48 eV above the adsorbed complex. No path up to it was converged, so a higher saddle may lie there. Or a much easier way may start from that complex."]}, "run_times": ["search for the lowest product with the learned potential PET-MAD and D3(BJ), 2 runs (121 to 122 atoms): 417 to 595 s each on 16 vCPUs (AMD EPYC).", "first guesses at the step's saddles with the learned potential PET-MAD and D3(BJ), 2 runs (121 to 122 atoms): 527 to 586 s each on 16 vCPUs (AMD EPYC).", "relaxations with a learned potential, and not DFT, 3 runs (117 to 121 atoms): 28 to 59 s each on one shared H100.", "checks of the proposed structures with the learned potential PET-MAD and D3(BJ), 3 runs (121 to 122 atoms): 31 to 237 s each on 8 vCPUs (Intel Xeon).", "r²SCAN+rVV10 relaxation in VASP, with the learned potential PET-MAD choosing the steps (112 atoms): 765 s on 16 vCPUs (AMD EPYC).", "r²SCAN+rVV10 single point in VASP, after a rough start in RPBE, 27 runs (112 to 121 atoms): 230 to 3,082 s each on 32 vCPUs (AMD EPYC, Intel Xeon).", "r²SCAN+rVV10 relaxation of a molecule in VASP, with the learned potential PET-MAD choosing the steps, 3 runs (3 to 10 atoms): 125 to 507 s each on 8 vCPUs (AMD EPYC, Intel Xeon).", "r²SCAN+rVV10 single point of a molecule in VASP, after a rough start in RPBE, 3 runs (3 to 10 atoms): 120 to 128 s each on 8 vCPUs (AMD EPYC).", "r²SCAN+rVV10 relaxation in VASP, with the learned potential PET-MAD choosing the steps, 14 runs (117 to 121 atoms): 264 to 14,186 s each on 32 vCPUs (AMD EPYC, Intel Xeon).", "search for the step's paths with the learned potential PET-MAD and D3(BJ) (121 atoms): 16,977 s on 16 vCPUs (AMD EPYC).", "searches for saddles and their ends with a learned potential, and not DFT, 3 runs (121 atoms): 24 to 625 s each on one shared H100.", "turning groups about their bonds, with no energies: 2 s on 4 vCPUs (AMD EPYC).", "r²SCAN+rVV10 search for saddles and their ends in VASP, with the learned potential PET-MAD choosing the steps, 2 runs (121 atoms): 11,414 to 37,632 s each on 32 vCPUs (AMD EPYC).", "rev-vdW-DF2 single point in VASP, after a rough start in RPBE, 8 runs (117 to 121 atoms): 158 to 1,251 s each on 16 vCPUs (AMD EPYC, Intel Xeon).", "RPBE single point in VASP, after a rough start in RPBE, 8 runs (117 to 121 atoms): 175 to 637 s each on 16 vCPUs (AMD EPYC, Intel Xeon).", "HSE06-D3(BJ) single point in VASP, after a rough start in RPBE, 8 runs (117 to 121 atoms): 367 to 1,086 s each on 32 vCPUs (AMD EPYC, Intel Xeon).", "rev-vdW-DF2 single point of a molecule in VASP, after a rough start in RPBE, 2 runs (3 to 4 atoms): 31 to 38 s each on 8 vCPUs (AMD EPYC, Intel Xeon).", "RPBE single point of a molecule in VASP, after a rough start in RPBE, 2 runs (3 to 4 atoms): 16 to 17 s each on 8 vCPUs (AMD EPYC, Intel Xeon).", "HSE06-D3(BJ) single point of a molecule in VASP, after a rough start in RPBE, 2 runs (3 to 4 atoms): 20 to 27 s each on 8 vCPUs (AMD EPYC, Intel Xeon).", "r²SCAN+rVV10 force constants by finite differences in VASP, 7 runs (117 to 121 atoms): 4,185 to 12,656 s each on 32 vCPUs (AMD EPYC, Intel Xeon).", "r²SCAN+rVV10 force constants by finite differences in VASP, 2 runs (3 to 4 atoms): 356 to 717 s each on 8 vCPUs (AMD EPYC)."]}